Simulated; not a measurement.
{"formula": "CoRh5S8", "space_group": "F-43m", "property": "Bader charges", "method": {"name": "r²SCAN, with Bader's analysis of the density", "program": "our DFT code", "known_error": "In our tests on over 100 crystals, our DFT code's and VASP's mean charges of an element differed by 0.01 e in the median, and by about 0.3 e at most, in perchlorates, where our DFT code's match a calculation with all the electrons."}, "notes": ["Sites are numbered by element in the order of the structure's list, and are given only where an element's atoms differ by 0.05 e or more.", "A Bader charge is not an oxidation state: in a salt it's usually smaller, and in an alloy it also counts how the atoms share the space.", "Our own script averages the atoms' charges, and gives any maximum of the density on a bond between two like atoms of a non-metal or metalloid to those atoms.", "The remaining notes are on the crystal's structure and ground state.", "r²SCAN's large moments can open a gap in a chalcogenide or pnictide of Fe, Co or Ni that is really a metal, as FeSe is, though a real gap may also be over twice as wide.", "r²SCAN can choose the wrong magnetic order, or give one to a crystal that really has none."], "caution": "The crystal's structure or ground state is in some doubt; see the notes after the results.", "structure": {"cell": {"a": 9.83}, "sites": [["Co", "4a", 0, 0, 0], ["Rh", "4c", 0.25, 0.25, 0.25], ["Rh", "16e", 0.625, 0.625, 0.625], ["S", "16e", 0.3854, 0.3854, 0.3854], ["S", "16e", 0.8671, 0.8671, 0.8671]], "relaxed_in": "r²SCAN", "starting_structure": "a calculated one from the Alexandria database"}, "values": {"mean_charges_e": {"Co": 0.84, "Rh": 0.58, "S": -0.47}, "charges_of_unlike_sites_e": {"Rh1": 0.46, "Rh2": 0.61, "S1": -0.4, "S2": -0.53}, "mean_basin_volumes_Å3": {"Co": 13.2, "Rh": 14.8, "S": 18.8}}, "ground_state": {"method": "r²SCAN", "program": "our DFT code", "energy_above_hull_meV_per_atom": 48, "magnetic_order": "ferrimagnetic"}, "notes_on_the_results": {"notes": ["The remaining notes are on the crystal's structure and ground state.", "The ground state leaves out spin–orbit coupling, which is strong on Rh, and can change or remove the moments, and with them the order and any gap."]}, "run_times": {"this_property": ["Our DFT code, r²SCAN single point with Bader charges (14 atoms, 6×6×6 k-mesh, spin-polarised): 58 s on 4 vCPUs (AMD EPYC)."]}}